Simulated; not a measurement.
{"formula": "Zr3SnO4F6", "space_group": "Fm-3m", "property": "spin–orbit splittings at the band edges", "method": {"name": "r²SCAN with spin–orbit coupling", "program": "dft", "known_error": "In our tests on 11 semiconductors with no atom heavier than tellurium, r²SCAN's split-off energies were typically 5% under the measured ones (in Carrier and Wei, arXiv:cond-mat/0403409), while its gaps are usually too narrow, and its spin splittings have had only one test against measurement (Sakano et al., arXiv:1205.3005)."}, "notes": ["The bands, and so the gap, were made self-consistent with spin–orbit coupling, with no atom moved.", "The crystal has an inversion, which with time reversal keeps every level twofold, so no band's spins are split.", "The remaining notes are on the crystal's structure and ground state.", "The gap in r²SCAN is typically 20 to 30% too narrow, by our tests."], "structure": {"cell": {"a": 10.917}, "sites": [["Zr", "24e", 0.2764, 0, 0], ["Sn", "8c", 0.25, 0.25, 0.25], ["O", "32f", 0.3831, 0.3831, 0.3831], ["F", "48h", 0, 0.1639, 0.1639]], "relaxed_in": "r²SCAN", "starting_structure": "a guess, made by putting other elements into another crystal's structure, and relaxing or resizing it with learned potentials"}, "values": {"r²SCAN_gap_without_the_coupling_eV": 2.56, "r²SCAN_gap_with_the_coupling_eV": 2.54, "valence_top_at": "Γ", "conduction_bottom_at": "X", "valence_spin_splitting_meV": 0, "valence_spin_splitting_coefficient_α_eV_Å": 0, "conduction_spin_splitting_meV": 0, "conduction_spin_splitting_coefficient_α_eV_Å": 0}, "ground_state": {"method": "r²SCAN", "program": "dft", "energy_above_hull_meV_per_atom": 0, "magnetic_order": "none"}, "notes_on_the_results": {"notes": ["Without the coupling, neither edge is a threefold level that lies clear of the other bands, so no split-off energy is given."]}, "run_times": {"this_property": ["r²SCAN+SOC single point with band energies (28 atoms, 3×3×3 k-mesh, with a search for the band edges over many further k-points): 13 s on 16 vCPUs (AMD EPYC)."]}}